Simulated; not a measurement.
{"formula": "SbSeI", "space_group": "Pnma", "property": "relaxed structure and ground state", "method": {"name": "LDA", "program": "dft", "in_general": "The crystal is relaxed with density functional theory in a plane-wave PAW code, using LDA, the local density approximation, with spin. DFT starts from a learned potential's guess (PET-MAD or PET-OMat) where that lies near the starting structure, and from the starting structure too where the guess goes far. A few collinear magnetic orders are tried wherever a moment survives, and the relaxation keeps the starting symmetry unless such an order lowers it. All this is at 0 K, for perfectly ordered crystals, without zero-point energy, spin–orbit coupling, a Hubbard U or long-range dispersion forces.", "caveats": ["Spin–orbit coupling, which is left out, may narrow this gap. In our tests on 207 iodides, pooled over methods from PBE and r²SCAN to hybrids and G₀W₀, it took 0.2 eV off the gap in the median, and up to 0.5.", "Its PAW files were made for PBE, and in tests two programs' LDA formation energies typically differed by 0.01 eV per atom, and by 0.02 in oxides."]}, "values": {"volume_Å3_per_atom": 29.44, "density_g_per_cm3": 6.16, "formation_energy_eV_per_atom": -0.315, "band_gap_eV": 1.2, "least_direct_gap_eV": 1.27, "magnetic_order": "none"}, "structure": {"cell": {"a": 8.481, "b": 4.065, "c": 10.247}, "sites": [["Sb", "4c", 0.1248, 0.25, 0.1297], ["Se", "4c", 0.3303, 0.25, 0.4504], ["I", "4c", 0.0181, 0.25, 0.6717]], "relaxed_in": "LDA", "starting_structure": "a measured one from the Crystallography Open Database", "before_relaxation": {"space_group": "Pnma", "cell": {"a": 8.698, "b": 4.127, "c": 10.412}, "sites": [["Sb", "4c", 0.1183, 0.25, 0.1285], ["Se", "4c", 0.3346, 0.25, 0.4518], ["I", "4c", 0.0156, 0.25, 0.6735]]}}, "measured": ["Measured at an unlisted temperature: a = 8.698 Å, b = 4.127 Å and c = 10.412 Å (Ibanez et al., Journal of Solid State Chemistry, 1983; COD 1008204). The relaxed volume is 5.5% smaller. In the measured cell, the relaxed fractional coordinates put every atom within 0.06 Å of its measured place."], "notes_on_the_results": {"notes": ["Relaxed SbSeI: space group Pnma, 12 atoms in the primitive cell, 29.44 Å³ per atom, 6.16 g/cm³", "Neighbours: Sb has 3 Se (1 at 2.63 and 2 at 2.77 Å) and 4 I (2 at 3.12 and 2 at 3.67 Å) [1 more Se at 3.72 Å]. Se has 3 Sb (1 at 2.63 and 2 at 2.77 Å). I has 4 Sb (2 at 3.12 and 2 at 3.67 Å, the nearest two 81° apart). The shortest Sb–Sb distance is 3.96 Å.", "The strongest bonds, judged by their lengths, form chains, and the shortest contact between those is Se–I at 3.49 Å.", "Formation energy: −0.315 eV per atom, from rhombohedral Sb (space group R-3m), trigonal Se (space group P3_121) and solid I₂ (space group Cmce).", "Magnetism: no moments survive from a start with parallel spins.", "Band gap (LDA): 1.20 eV, indirect, from a point near k = (0, 0, 0.44) to a point near k = (0.32, 0, 0.4). At their nearest, the two edges' k-points lie 0.23 Å⁻¹ apart. The least direct gap is 1.27 eV, at a point near k = (0.26, 0, 0.37). Spin–orbit coupling, which is left out, may narrow this gap. In our tests on 207 iodides, pooled over methods from PBE and r²SCAN to hybrids and G₀W₀, it took 0.2 eV off the gap in the median, and up to 0.5. Here k is in the reciprocal axes of the conventional cell."]}, "run_times": {"this_calculation": ["LDA single point (12 atoms, 36 k-points, spin-polarised): 9 s on 4 vCPUs (AMD EPYC).", "LDA relaxation (12 atoms, 36 k-points, 10 steps): 17 s on 4 vCPUs (AMD EPYC).", "LDA relaxation (12 atoms, 120 k-points, 5 steps): 13 s on 16 vCPUs (Intel Xeon).", "LDA single point with band energies, 5 runs (12 atoms, 36 k-points): from 8 s (bands at 30 k-points) to 13 s (bands at 68 k-points) on 4 vCPUs (AMD EPYC), summing to 56 s.", "Together these used 8.9 vCPU-minutes."]}}